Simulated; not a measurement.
{"formula": "YRh2", "space_group": "Fd-3m", "property": "optical response and colour of a metal", "method": {"name": "r²SCAN", "program": "dft", "known_error": "In our tests on 21 metals, its reflectance near 633 nm missed the measured one by 4 percentage points in the median, but by 19 to 28 in copper, TiN and AuAl₂, and in an earlier test by 38 in VN."}, "notes": ["The spectrum is that of independent particles, without local fields or spin–orbit coupling. The free electrons' damping isn't calculated, but taken as 0.1 eV. The transitions between bands are smeared by 0.1 eV, and their lifetimes, which would smooth peaks and dips, are left out.", "A reflectance is a flat surface's at normal incidence, and the colour is that of its mirror reflection in daylight. They and ε are means over polarisations. The film is free-standing and has that mean ε, and the sunlight is AM1.5G. The sphere is far smaller than the wavelength, and a value for a range is a mean over photon energy. The dip is the lowest clear local minimum from 390 to 750 nm, and its place is only rough.", "The lowest plasmon is taken as the first energy at which ε₁ rises through zero with an ε₂ under 2, or under 5 if that zero is sharp. The strongest peak of energy loss can lie far higher. Over 8 eV ε₁ often grazes zero, so the plasmon can be many eV wide, and another zero could have counted. Its energy hasn't been tested against measurement."], "structure": {"origin_choice": 2, "cell": {"a": 7.499}, "sites": [["Y", "8a", 0.125, 0.125, 0.125], ["Rh", "16d", 0.5, 0.5, 0.5]], "relaxed_in": "r²SCAN", "starting_structure": "a measured one from the Crystallography Open Database"}, "values": {"unscreened_plasma_energy_of_free_electrons_eV": 3.7, "lowest_plasmon_eV": 9.8, "interband_onset_eV": null, "reflectance_percent": {"450 nm": 62, "550 nm": 62, "633 nm": 68, "650 nm": 69}, "permittivity_at_633_nm": {"ε1": -13, "ε2": 25}, "dip_in_reflectance": {"wavelength_nm": 520, "reflectance_percent": 58}, "interband_ε2": {"0.5 eV": 81, "0.75 eV": 70, "1 eV": 57, "1.25 eV": 49, "1.5 eV": 50, "2 eV": 24, "3 eV": 15, "5 eV": 8.2}, "plasmonic_quality_−ε1/ε2_at_633_nm": 0.5, "colour_CIELAB": {"L*": 83, "a*": 5, "b*": 0, "C*": 5}, "sunlight_absorbed_by_an_opaque_piece_percent": 33, "daylight_through_a_10_nm_film_percent": 19, "absorption_of_a_small_sphere_in_water_um2_per_um3": {"400 to 700 nm": 13, "700 to 1350 nm": 2.9}, "mean_interband_ε2_from_800_to_2500_nm": 60}, "ground_state": {"method": "r²SCAN", "program": "dft", "energy_above_hull_meV_per_atom": 0, "magnetic_order": "none"}, "notes_on_the_results": {"notes": ["The mean ε₁ first rises through zero at 0.55 eV, but with an ε₂ of 88 that is too damped to count as a plasmon. The lowest zero that is sharp, or has little loss, is the plasmon at 9.80 eV.", "The mean ε₂ of the transitions between bands is already over 1 at 0.3 eV, the lowest energy that is looked at, so no onset is given. A clear window, in which it stays under 1 just above the plasmon, is looked for only where the plasmon lies under 5 eV.", "The absorption of a small sphere of it in water has no strong, clear peak between 0.5 and 5 eV, but rises to 65 μm² per μm³ by 5 eV. The sphere's plasmon needs ε₁ near −3.5 and a small ε₂."]}, "run_times": {"this_property": ["r²SCAN single point with independent-particle optics (6 atoms, 8×8×8 k-mesh, 62 empty bands): 53 s on 4 vCPUs (AMD EPYC)."]}}